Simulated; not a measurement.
{"compound": "Hf(C6H7N2)2(NMe2)2", "formula": "C16H26HfN6", "g_per_mol": 480.9, "ligands_with_charges_guessed_from_their_bond_lengths": {"C6H7N2": "CN=c1cccc[n-]1, bound by 2 N in the start", "NMe2": "C[N-]C, bound by 1 N in the start"}, "crystal": "This packing is hypothetical. The start is the measured structure of Ti(C6H7N2)2(NMe2)2 (Marsh, 2004, doi:10.1107/S0108768104003878; COD 2102398), with its Ti replaced by Hf. A real crystal of the compound, if there is one, may pack or join in another way, which would probably make it less volatile. As it's used here, it's in Fdd2 and is made of molecules, with 2 C16H26HfN6 in a primitive cell.", "method": "Plane-wave PAW DFT in VASP 6.6.1, at 520 eV, without spin–orbit coupling. rev-vdW-DF2 relaxed the crystal, with its cell and in its starting symmetry unless a mode at Γ proved clearly unstable, and the free molecule. r²SCAN-D4, r²SCAN+rVV10 and, in all but the dearest crystals, PBE0-D4 are single points on those structures. The compound is taken to stay this crystal and to evaporate whole: melting, other crystal forms, the loss of a ligand and decomposition weren't calculated, so a value doesn't show that it can be sublimed. Each molecule is in a cube that keeps it over 9 Å from its images, with a dipole correction. The crystal's k-mesh is 2×2×1 for its energies, in a primitive cell of 8.0×8.0×16.2 Å. PBE0's exact exchange is cut off at 7 Å in both phases. No larger or smaller molecule was tried in the vapour. Its vibrations weren't calculated, so it has no vapour pressure, and the crystal's stability is untested.", "known_errors": ["In a check against measurements, rev-vdW-DF2 met our marks for enthalpies and temperatures, but missed our mark for changes between like compounds. They're mostly halides, carbonyls, cyclopentadienyls and β-diketonates, with no amide or alkoxide. Some vibrations, single points and gases' shapes were redone after its first scores.", "On 69 measured crystals the enthalpy's mean error was 13% in rev-vdW-DF2, 13% in r²SCAN-D4, 19% in r²SCAN+rVV10 and 11% in PBE0-D4, with biases of +8%, +3%, +17% and +3%. Part of that is the measurements', as two of one compound differ by 13% on average, in the 39 that have several. In rev-vdW-DF2 the change between 92 like pairs was off by 14 kJ/mol (81% of its mean size), with the right sign in 40 of the 53 changes of 10 kJ/mol or more.", "On 29, the kelvins at which a measured pressure is reached were off by 8%, 12%, 8% and 12%, in that order of methods, and the pressures by a mean 1.0, 1.6, 1.0 and 1.7 powers of ten. For the 16 metal-organics, hypothetical packings included, log10 of the calculated pressure over the measured one averaged +1.2, +1.9, +0.1 and +2.4, and 9 M(acac)3's entropies of sublimation were 12 to 20% too high, which r²SCAN+rVV10's high enthalpies offset.", "Hypothetical packings were off by 24% in 25 enthalpies and 15% in 6 temperatures, in rev-vdW-DF2. The worst temperature, ZrBr4's, was off by -44%.", "A second DFT program, our DFT code, repeated 44 early crystals' static energies on the same structures. It differed by a mean 1.5% in r²SCAN+rVV10, but was always lower in rev-vdW-DF2: by 4 to 7% for compounds with carbon, and by up to 18% for halides.", "In small crystals, 680 eV (six tested) or finer grids (five) moved the static energies by 0.6% at most. Another 3 Å on the least vacuum and the mesh's least repeat (eleven) moved them by up to 0.3%, or 2% in SbI3. A larger cell for the vibrations moved six crystals' entropies by up to 1.6%, and their lowest optical modes by up to 7%, but in 39 whose first cell had forces of over 0.04 eV/Å it moved the entropy by up to 6%, and in 17 of those a low mode by 10 to 58%. ", "For a random 30 early molecules of over 35 atoms, a longer search of the gas's shapes, from another seed, gained at most 0.6 kJ/mol (0.3% of the static energy). "], "spin": {"net_unpaired_electrons": "0", "about": "No other spin of the crystal's own molecule was calculated."}, "sublimation": [{"change": "Hf(C6H7N2)2(NMe2)2, crystal → Hf(C6H7N2)2(NMe2)2, gas", "static_energy_kJ_per_mol": {"rev-vdW-DF2": 129.4, "r²SCAN-D4": 119.2, "r²SCAN+rVV10": 137.3, "PBE0-D4": 113.1, "range": "24.2 kJ/mol, 19% of their mean size"}, "enthalpy_at_298_K_kJ_per_mol_guessed_as_2RT_less": {"rev-vdW-DF2": 124.4, "r²SCAN-D4": 114.3, "r²SCAN+rVV10": 132.4, "PBE0-D4": 108.2, "range": "24.2 kJ/mol, 20% of their mean size"}}], "parts_of_the_first_static_energy_kJ_per_mol": {"parting_the_rigid_molecules_in_rev-vdW-DF2": 132.5, "their_relaxing_in_the_gas_in_rev-vdW-DF2": -3.1, "the_D4_term_of_r²SCAN-D4": 81.4, "the_D4_term_of_PBE0-D4": 134.2}, "in_rev-vdW-DF2": {"mean_bonds_Å": {"relaxed_crystal": {"Hf–N": 2.197}, "gas": {"Hf–N": 2.194}}, "crystal": {"density_g_per_cm3": 1.746, "short_contacts_between_molecules_Å": {"C···H": 2.71, "H···H": 2.16, "N···H": 2.85}, "space_group": "Fdd2", "hall_symbol": "F 2 -2d", "cell_Å_and_degrees": [8.665, 31.297, 13.495, 90.0, 90.0, 90.0], "fractional_sites": "Hf 0.2500 0.2500 0.2630; N 0.0946 0.2232 0.1664; N 0.6764 0.2063 0.8945; N 0.4003 0.1975 0.3141; C 0.5862 0.1634 0.0292; C 0.7223 0.1390 0.0243; C 0.5693 0.1970 0.9625; C 0.3349 0.1481 0.4544; C 0.1428 0.2037 0.0736; C 0.4292 0.2188 0.6807; C 0.0458 0.1763 0.7944; C 0.3099 0.1827 0.3883; H 0.4963 0.1567 0.0835; H 0.7402 0.1126 0.0761; H 0.4664 0.2172 0.9625; H 0.9405 0.1292 0.9506; H 0.2682 0.2075 0.0629; H 0.0827 0.2182 0.0089; H 0.1160 0.1691 0.0718; H 0.3938 0.2329 0.7522; H 0.3927 0.1849 0.6801; H 0.3637 0.2351 0.6209; H 0.1041 0.1919 0.7320; H 0.1250 0.1773 0.8590; H 0.5298 0.1422 0.2745"}, "gas": {"Hf(C6H7N2)2(NMe2)2": {"search": "The learned potential OrbMol-v2 relaxed 24 shaken starts, with any groups turned, and no other isomer tried. DFT relaxed the shape that it has in the crystal's start, and the potential's lowest. They ended within 0.3 kJ/mol.", "ligand_atoms_at_bonding_distance": "Hf has 6 N", "dipole_D": 1.52, "structure_Å": "Hf 0.357 0.069 -0.540; N 0.472 -1.212 -2.137; N 1.614 1.617 -1.017; N -0.438 -1.571 0.920; N -0.847 1.321 1.022; N 1.662 -0.802 0.995; N -1.661 0.802 -0.997; C -1.375 -3.195 2.400; C -2.010 2.537 2.717; C -0.137 -3.303 3.054; C -3.111 2.671 1.855; C -1.472 -2.307 1.334; C -0.898 1.846 2.248; C 0.948 -2.539 2.652; C -3.087 2.123 0.582; C 1.711 -1.437 -2.863; C -0.580 -2.105 -2.581; C 1.756 2.111 -2.377; C 2.333 2.446 -0.069; C 3.023 -0.765 1.483; C -2.642 0.839 -2.058; C 0.777 -1.650 1.560; C -1.922 1.428 0.171; H -2.237 -3.785 2.708; H -2.016 2.959 3.721; H -0.026 -3.994 3.893; H -3.999 3.212 2.191; H -2.409 -2.175 0.783; H -0.008 1.705 2.871; H 1.911 -2.613 3.157; H -3.939 2.219 -0.091; H 2.504 -0.763 -2.502; H 1.586 -1.263 -3.953; H 2.073 -2.479 -2.738; H -1.504 -1.935 -2.007; H -0.294 -3.170 -2.451; H -0.816 -1.963 -3.658; H 1.190 1.481 -3.083; H 2.818 2.119 -2.704; H 1.376 3.150 -2.475; H 2.198 2.070 0.957; H 1.976 3.497 -0.092; H 3.423 2.470 -0.284; H 3.605 -0.055 0.881; H 3.083 -0.442 2.542; H 3.516 -1.754 1.410; H -2.243 0.319 -2.940; H -3.592 0.344 -1.773; H -2.887 1.876 -2.360"}}}, "run_times": ["r²SCAN single point on a molecule, to choose its spin, in VASP (49 atoms): 71 s on 16 vCPUs (Intel Xeon).", "rev-vdW-DF2 relaxation of a crystal and its cell in VASP (98 atoms): 863 s on 16 vCPUs (AMD EPYC).", "single points on a crystal, up to r²SCAN+rVV10, in VASP (98 atoms): 488 s on 16 vCPUs (AMD EPYC).", "single points on a crystal, up to PBE0, in VASP (98 atoms): 2,346 s on 16 vCPUs (Intel Xeon).", "rev-vdW-DF2 single point on a molecule in its crystal's shape, in VASP (49 atoms): 156 s on 16 vCPUs (AMD EPYC).", "a search of a molecule's shapes, with the learned potential OrbMol-v2 (49 atoms): 268 s on 8 vCPUs (AMD EPYC).", "rev-vdW-DF2 relaxation of a molecule in VASP, 2 runs (49 atoms): 846 to 1,562 s each on 16 vCPUs (AMD EPYC).", "single points on a molecule, up to r²SCAN+rVV10, in VASP (49 atoms): 423 s on 16 vCPUs (AMD EPYC).", "single points on a molecule, up to PBE0, in VASP (49 atoms): 402 s on 16 vCPUs (Intel Xeon)."]}